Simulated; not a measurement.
{"formula": "Fe3Ni", "space_group": "Immm", "property": "optical response and colour of a metal", "method": {"name": "r²SCAN", "program": "dft", "known_error": "In our tests on 21 metals, its reflectance near 633 nm missed the measured one by 4 percentage points in the median, but by 19 to 28 in copper, TiN and AuAl₂, and in an earlier test by 38 in VN."}, "notes": ["The spectrum is that of independent particles, without local fields or spin–orbit coupling. The free electrons' damping isn't calculated, but taken as 0.1 eV. The transitions between bands are smeared by 0.1 eV, and their lifetimes, which would smooth peaks and dips, are left out.", "A reflectance is a flat surface's at normal incidence, and the colour is that of its mirror reflection in daylight. They and ε are means over polarisations. The film is free-standing and has that mean ε, and the sunlight is AM1.5G. The sphere is far smaller than the wavelength, and a value for a range is a mean over photon energy.", "These are the figures of the magnetic order that is given, and can change much with that order. The plasma energy and colour can be far off if the moments are false.", "The lowest plasmon is taken as the first energy at which ε₁ rises through zero with an ε₂ under 2, or under 5 if that zero is sharp. The strongest peak of energy loss can lie far higher. Over 8 eV ε₁ often grazes zero, so the plasmon can be many eV wide, and another zero could have counted. Its energy hasn't been tested against measurement.", "The remaining notes are on the crystal's structure and ground state.", "r²SCAN puts the magnetic metals Cr, Fe and Co too low in energy beside many of their compounds, so one that has been made can seem unstable, most of all where that element is among its competing phases.", "r²SCAN can give a metal moments that are too large, or that the real one lacks, and can choose the wrong order."], "caution": "The crystal's structure or ground state is in some doubt; see the notes after the results.", "values": {"unscreened_plasma_energy_of_free_electrons_eV": 6.9, "least_unscreened_plasma_energy_over_polarisations_eV": 6.68, "polarisation_of_plasmon_and_onset": "none, as they are those of the mean ε", "lowest_plasmon_eV": 8.74, "interband_onset_eV": null, "reflectance_percent": {"450 nm": 51, "550 nm": 53, "633 nm": 58, "650 nm": 60}, "permittivity_at_633_nm": {"ε1": -5.3, "ε2": 16}, "interband_ε2": {"0.5 eV": 44, "0.75 eV": 26, "1 eV": 22, "1.25 eV": 20, "1.5 eV": 19, "2 eV": 15, "3 eV": 14, "5 eV": 5.7}, "plasmonic_quality_−ε1/ε2_at_633_nm": 0.32, "colour_CIELAB": {"L*": 78, "a*": 3, "b*": 2, "C*": 3}, "sunlight_absorbed_by_an_opaque_piece_percent": 34, "daylight_through_a_10_nm_film_percent": 27, "width_of_hyperbolic_range_eV": 0.0, "absorption_of_a_small_sphere_in_water_um2_per_um3": {"400 to 700 nm": 17, "700 to 1350 nm": 5.0}, "mean_interband_ε2_from_800_to_2500_nm": 24}, "structure": {"cell": {"a": 2.894, "b": 3.997, "c": 8.012}, "sites": [["Fe", "2a", 0, 0, 0], ["Fe", "4j", 0.5, 0, 0.2491], ["Ni", "2c", 0.5, 0.5, 0]], "relaxed_in": "r²SCAN", "starting_structure": "a calculated one from the Alexandria database"}, "ground_state": {"method": "r²SCAN", "program": "dft", "energy_above_hull_meV_per_atom": 30, "magnetic_order": "ferromagnetic"}, "notes_on_the_results": {"notes": ["The free electrons' plasma energy is 6.90 eV (7.2 along a, 6.8 along b and 6.7 along c). The mean ε₁ first rises through zero at 7.03 eV, but with an ε₂ of 2.7 that is too damped to count as a plasmon. With such a loss a zero counts only if its width is under a fifth of its energy, and this one's width is 1.48 eV. The lowest zero that is sharp, or has little loss, is the plasmon at 8.74 eV. By axis, the lowest plasmons are: 7.03 eV (a zero at 2.36 eV is too damped) along a, 7.04 eV along b and none under 8 eV (a zero at 3.29 eV is too damped) along c.", "Up to 8 eV, the mean ε₂ of the transitions between bands has a local peak of 5.5 at 7.5 eV. It is already over 1 at 0.3 eV, the lowest energy that is looked at, so no onset is given. A clear window, in which it stays under 1 just above the plasmon, is looked for only where the plasmon lies under 5 eV.", "At 633 nm, depending on the polarisation, it reflects 59% along a, 59% along b and 57% along c, a contrast of 3 points by the unrounded values.", "The absorption of a small sphere of it in water has no strong, clear peak between 0.5 and 5 eV, but rises to 91 μm² per μm³ by 5 eV. The sphere's plasmon needs ε₁ near −3.5 and a small ε₂.", "From 2.36 eV to 2.46 eV, ε₁ is negative for one polarisation and positive for another, and that is the widest of several such stretches. But to count as hyperbolic it has to be larger in size than ε₂ in both, and no such range is 0.05 eV wide. Within that stretch it comes nearest at 2.40 eV, where ε is 0.29 + 14i along a, −2.7 + 19i along b and −1.2 + 17i along c.", "The remaining notes are on the crystal's structure and ground state.", "The crystal's relaxation moved far from the starting structure.", "The crystal's relaxation began in space group C2/m with 4 atoms in the primitive cell, and ended within 0.03 Å of the higher symmetry of space group Immm."]}, "run_times": {"this_property": ["r²SCAN single point with independent-particle optics (4 atoms, 5,184 k-points, 2,592-point k-mesh for the optics, 75 bands, k·p interpolation between the k-points, spin-polarised): 72 s on 16 vCPUs (Intel Xeon)."]}}